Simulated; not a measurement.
{"formula": "Na2S2O6·2H2O", "space_group": "Pnma", "property": "lattice thermal conductivity", "of": {"temperature_K": 600}, "method": {"name": "the phonons' Boltzmann equation with three-phonon, four-phonon and isotope scattering, and wave-like tunnelling between branches, on forces from r²SCAN", "program": "The DFT code, phono3py 4.13 and FourPhonon 1.3, with our own scripts for the force constants", "known_error": "In our tests near 300 K, some in PBEsol, crystals that were too anharmonic for this method or had imaginary modes came out at 0.3 to 4 times the measured value."}, "notes": ["The crystal is taken as perfectly ordered, and any mixing of its elements on one kind of site, as in a solid solution, would usually lower the conductivity, and greatly if their masses differ widely.", "An element's sites are numbered in the order in which the structure lists them.", "Wavevectors q are in the reciprocal axes of the conventional cell.", "The remaining notes are on the crystal's structure and ground state.", "The gap in r²SCAN is typically 20 to 30% too narrow, by our tests."], "caution": "Some of these results are doubtful; see the notes after them.", "values": {"conductivity_W_per_m_K": null}, "structure": {"cell": {"a": 6.433, "b": 10.688, "c": 10.516}, "sites": [["Na", "8d", 0.0664, 0.0608, 0.1528], ["H", "8d", 0.184, 0.5671, 0.3914], ["H", "8d", 0.2139, 0.1232, 0.7713], ["S", "4c", 0.2499, 0.25, 0.5437], ["S", "4c", 0.4935, 0.25, 0.0907], ["O", "4c", 0.0867, 0.25, 0.2825], ["O", "4c", 0.1421, 0.25, 0.6666], ["O", "8d", 0.1188, 0.635, 0.561], ["O", "8d", 0.1343, 0.6353, 0.0194], ["O", "8d", 0.2516, 0.0443, 0.8113]], "relaxed_in": "r²SCAN", "starting_structure": "a calculated one from the Materials Project"}, "ground_state": {"method": "r²SCAN", "program": "dft", "energy_above_hull_meV_per_atom": 29, "magnetic_order": "none"}, "notes_on_the_results": {"notes": ["The conductivity isn't settled, since the calculation gives its phonons a mean width of 39.6% of their frequencies, counting none as over 100%, which is too wide for the method, whose limit is 8%. That width may be the method's error, since the crystal has stiff bonds, with phonons up to 3699 cm⁻¹, and where such bonds swing, as in a molecular ion, this method can overstate four-phonon scattering. Without four-phonon scattering, whose calculated rates are unsure once they are so high, the mean width would be 6.3%. The fitted force constants give no imaginary phonon.", "The solution itself came to 1.63 W/(m K), as a mean over directions. That and the figures below may be far off, and count as no values. In our tests, crystals that were too anharmonic mostly came out at 0.4 to 0.9 times their measured conductivities, but CuI at 4 times. The force constants were fitted to the forces in 36 randomly displaced supercells, with Born charges found by perturbation theory with r²SCAN.", "By direction, the solution came to 1.15 W/(m K) along a, 1.82 along b and 1.91 along c.", "The heat capacity is 2.88 MJ/(m³ K). In displacements as large as classical thermal motion's, the cubic forces are 24% of the harmonic ones. The strongest bonds set that figure, which says little of a loosely held atom. Over all the modes, most of which carry little heat, the phonons' widths are on average 39.6% of their frequencies, and would be 6.3% without four-phonon scattering. Four-phonon collisions make 45% of the scattering of those that carry the heat.", "Half of the heat is carried by phonons below 40 cm⁻¹, and nine tenths below 113, in a spectrum that reaches 3699 and whose widest gap runs from 1664 to 3553. Half is carried by free paths of over 2.6 nm, in modes that hold 0.42% of the heat capacity. Half is carried by phonons that are faster than 2.4 km/s, and half by those that live longer than 0.95 ps. These medians follow whichever modes still carry the heat, so more scattering can raise them.", "By frequency, 48% of the heat is carried below 40 cm⁻¹, and from there, in steps of 20 cm⁻¹, the shares are 31, 7, 2, 1, 2, 1, 1 and 1%, with 5% above 200. By branch, counted from the lowest at each wavevector, the first 6 carry 28, 25, 21, 7, 3 and 1%, and the other 186 together 15%.", "These are the 8 modes with the largest shares of the heat on this mesh of 63 wavevectors, each with its number of equivalent wavevectors, its frequency, speed and lifetime, and their joint share: branch 3 at q = (1/7, 0, 0), ×2, 32 cm⁻¹, 4.1 km/s, 4.5 ps, 10.5%; branch 3 at q = (0, 0, 1/3), ×2, 48 cm⁻¹, 4.2 km/s, 1.4 ps, 5.8%; branch 1 at q = (1/7, 0, 0), ×2, 20 cm⁻¹, 2.6 km/s, 5.5 ps, 5.2%; branch 2 at q = (1/7, 0, 0), ×2, 20 cm⁻¹, 2.6 km/s, 5.2 ps, 4.8%; branch 1 at q = (1/7, 0, 1/3), ×4, 33 cm⁻¹, 2.5 km/s, 1.9 ps, 4.2%; branch 1 at q = (0, 0, 1/3), ×2, 29 cm⁻¹, 2.6 km/s, 2.6 ps, 4.2%; branch 2 at q = (1/7, 1/3, 1/3), ×8, 42 cm⁻¹, 2.3 km/s, 1.2 ps, 4.0%; branch 4 at q = (1/7, 0, 1/3), ×4, 57 cm⁻¹, 3.4 km/s, 0.90 ps, 3.7%. The modes nearest Γ also stand for the longer waves that the mesh misses, so their shares, and those of the lowest frequencies, depend on the mesh. The four-phonon rates are sampled at random, so the lifetime and share of a mode that is scattered mostly that way can be far off.", "It would be 14% higher without four-phonon scattering, the same with one isotope of each element, and the same by relaxation times. Tunnelling between modes gives 90% of it, or 1.5 W/(m K), which is left out of the shares of the heat above. Our own correction for the longest sound waves, which phono3py's mesh samples poorly, gives 2% of the conductivity. In grains of 100 nm, whose walls scatter every phonon, it is 1.62 W/(m K), or 99% as much. That includes 1.5 W/(m K) of tunnelling, which was calculated again with the walls' scattering added to the modes' widths. Of the heat in those grains, tunnelling aside, half is carried below 42 cm⁻¹ and nine tenths below 118, and the lowest three branches carry 73%. With tunnelling, the conductivity within such a grain is 1.13 W/(m K) along a, 1.82 along b and 1.90 along c. Tunnelling isn't calculated again for the mean values without four-phonon scattering and with one isotope of each element, but is held at 1.5 W/(m K).", "By the fitted force constants, the lowest optical mode at Γ is 64 cm⁻¹, with 58% of its kinetic energy on O (18% on O1 and 16% on O4) and 32% on S (17% on S2 and 15% on S1); and the lowest mode of the waves that double the cell, at q = (0, 1/2, 0), is 39 cm⁻¹, moving the atoms mostly along a, with 55% of its kinetic energy on O (15% on O4 and 15% on O3), 25% on S (13% on S2 and 12% on S1) and 18% on Na. Under 40 cm⁻¹ the fit can be off by tens of cm⁻¹, and can hide a weak instability. A mode can be low because its atoms are heavy, so these shares needn't show which atom is held most loosely.", "At 600 K its phonons are strongly damped. Heat then also shifts their frequencies, which is left out, and can change the value by a third or more. The widths and the four-phonon share may be too high, and the conductivity too low, since the crystal has stiff bonds, with phonons up to 3699 cm⁻¹, and where such bonds swing, as in a molecular ion, this method can overstate four-phonon scattering. Hydrogen's zero-point motion is large, and its effect on the force constants is left out. In our test, r²SCAN gave LiH 1.5 times its measured conductivity, and NaH 3 times a pressed pellet's.", "A separate calculation of its harmonic spectrum, by frozen waves, found no imaginary mode at its own wavevectors.", "The remaining notes are on the crystal's structure and ground state.", "Learned potentials relaxed some other structures of this formula and put them higher, and DFT didn't calculate them, so one may still be lower."]}, "run_times": {"this_property": ["Drawing of randomly displaced supercells: 6 s on 4 vCPUs (AMD EPYC).", "r²SCAN single point, 40 runs: from 11 s to 43 s (both of those: 192 atoms, 2 k-points) on 16 vCPUs, summing to 18 min.", "r²SCAN DFPT permittivity and Born charges with their ground state (64 atoms, 16 k-points, further k-points of its own for the field's response): 34 s on 16 vCPUs (Intel Xeon).", "phono3py and FourPhonon, phonon Boltzmann transport with three-phonon scattering and randomly sampled four-phonon processes, after a fit of force constants to given forces (64 atoms, 63 three-phonon q-points): 14 min on 16 vCPUs (AMD EPYC).", "Together these used 8.8 vCPU-hours."]}}